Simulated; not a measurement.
{"formula": "VPd3", "space_group": "Pm-3m", "property": "surface energy and work function", "of": {"face": "(1 1 0)", "termination": "half a plane of VPd, with 2 Pd at 1.37 Å beneath it as cut"}, "method": {"name": "r²SCAN on a slab", "program": "dft", "known_error": "In our r²SCAN tests on four faces of Fe and Ni, work functions were 0.25 to 1.0 eV too low, and Fe's mean surface energy matched measurement; other magnets' are untested."}, "notes": ["The slab was started in the crystal's magnetic order, and no other was tried at the face.", "The surface stress is rough: in our test on one face of a metal, it went from 0.8 to 1.9 N/m with the mesh and the thickness.", "The moments are sizes, for each element's outermost atoms, however deep those lie. Each is within a sphere whose radius is about 0.4 of its atom's shortest bond, so a change in that bond at the face changes the value by that alone.", "The cut leaves half of one plane on each side, and a face that ends in a whole plane can have very different values.", "The cut breaks 28.2 Pd–Pd (2.74 Å) and 28.2 V–Pd (2.74 Å) bonds per nm², for the two new faces together.", "The slab is bare and stoichiometric. A learned potential (PET-OMat) chose its cut and starting positions, from which r²SCAN relaxed it. A reconstruction may have been missed, and no other thickness was tried.", "The remaining notes are on the crystal's structure and ground state.", "r²SCAN can give a metal moments that are too large, or that the real one lacks, and can choose the wrong order."], "caution": "Some of these results are doubtful; see the notes after them.", "values": {"surface_energy_J_per_m2": 1.93, "work_function_eV": 4.48, "tensile_surface_stress_averaged_over_directions_N_per_m": 2.1, "outer_atoms_move_out_from_slab_middle_A": {"V": -0.29, "Pd": -0.02}, "moment_within_spheres_of_topmost_atoms_μB": {"V": 2.19}, "their_moment_within_spheres_in_the_crystal_μB": {"V": 1.86}}, "structure": {"cell": {"a": 3.877}, "sites": [["V", "1a", 0, 0, 0], ["Pd", "3c", 0, 0.5, 0.5]], "relaxed_in": "r²SCAN", "starting_structure": "a calculated one from the Materials Project", "slab": {"atoms": 32, "thickness_A": 11.0, "surface_cell": {"a": 5.48, "b": 7.75, "gamma": 90.0}}}, "ground_state": {"method": "r²SCAN", "program": "dft", "energy_above_hull_meV_per_atom": 0, "magnetic_order": "antiferromagnetic"}, "notes_on_the_results": {"notes": ["The crystal itself has a stress across the face that comes to 0.4 N/m, so the surface stress may be off by about as much.", "Another cut of this face gives 1.89 J/m², as the mean of its two sides."]}, "run_times": {"this_property": ["The learned potential PET-OMat, first guess at the structure, which DFT may not use (8 atoms): 8 s on 4 vCPUs (AMD EPYC).", "The learned potential PET-OMat, screening and relaxations of candidate slabs, 3 runs (at most 96 atoms): from 22 s (1 face) to 66 s (8 faces) on 16 vCPUs (AMD EPYC), summing to 1.9 min.", "r²SCAN relaxation in a fixed cell, 4 runs (spin-polarised, cell with vacuum): from 48 s (24 atoms, 49 k-points, 4 steps) to 96 s (32 atoms, 35 k-points, 4 steps) on 16 vCPUs (AMD EPYC), summing to 4.7 min.", "r²SCAN single point, 4 runs (spin-polarised, cell with vacuum): from 57 s (24 atoms, 100 k-points) to 2.1 min (32 atoms, 70 k-points) on 16 vCPUs (AMD EPYC), summing to 5.7 min.", "r²SCAN single point, 3 runs (8 atoms, spin-polarised): from 1.7 min (1,500 k-points) to 2.8 min (1,680 k-points) on 4 vCPUs (AMD EPYC), summing to 6.3 min.", "Together these used 3.7 vCPU-hours.", "These runs were for 4 cuts of its faces together."]}}